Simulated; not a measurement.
{"formula": "SrPd2Sb2", "space_group": "I4/mmm", "property": "electron–phonon coupling and superconductivity", "method": {"name": "An attempt at harmonic phonons and their coupling to the electrons by linear response in PBEsol, with spin–orbit coupling", "program": "dft", "known_error": "In our tests on 11 heavy superconductors it gave 0.4 to 3.4 times the measured transition temperatures, and typically 0.8 times."}, "notes": ["The second relaxation has no spin–orbit coupling.", "It's in PBEsol since we don't run r²SCAN's linear response with spin–orbit coupling.", "The remaining notes are on the crystal's structure and ground state.", "A real form can lie above another if it is made at high pressure or temperature. DFT can also misrank two forms, as r²SCAN puts rutile above anatase, and hcp Co above bcc."], "caution": "The crystal's structure or ground state is in some doubt; see the notes after the results.", "values": {"electron_phonon_coupling_lambda": null, "superconducting_temperature_K": null}, "structure": {"cell": {"a": 4.648, "c": 11.011}, "sites": [["Sr", "2a", 0, 0, 0], ["Pd", "4d", 0, 0.5, 0.25], ["Sb", "4e", 0, 0, 0.3687]], "relaxed_in": "r²SCAN", "starting_structure": "a calculated one from the Materials Project"}, "measured": ["The measured superconducting critical temperature is about 0.6 K (quoted by Mu et al., arXiv:1809.04811, 2018)."], "ground_state": {"method": "r²SCAN", "program": "dft", "energy_above_hull_meV_per_atom": 12, "magnetic_order": "none"}, "notes_on_the_results": {"notes": ["No value is given. In PBEsol it has an imaginary harmonic phonon, of 5.3i meV at Γ. The crystal may distort, or be held by its atoms' own motion, or the functional may be wrong. Over the two modes of that frequency, Pd has 61% of the atoms' mean square displacement and Sb 39%. That displacement is 100% in the plane of a and b. Of the mean square motion between Pd and its nearest neighbours (Sb), 1% is along the bonds and the rest across them. For the linear response, the crystal was first relaxed again in PBEsol, where its volume is 2.6% smaller.", "The remaining notes are on the crystal's structure and ground state.", "The crystal lies 12 meV per atom above another structure of this formula, one from the Materials Project in space group P4/nmm."]}, "run_times": {"this_property": ["PBEsol single point, 2 runs (5 atoms): 5 s (75 k-points) and 8 s (864 k-points) on 4 vCPUs (AMD EPYC).", "PBEsol relaxation (5 atoms, 400 k-points, 5 steps): 9 s on 4 vCPUs (AMD EPYC).", "PBEsol+SOC DFPT electron–phonon coupling with its ground state, Boltzmann resistivity and Eliashberg equations, stopped early after an imaginary phonon (5 atoms, 432 k-points, 16-point q-mesh): 5.3 min on 60 vCPUs (Intel Xeon).", "Together these used 5.4 vCPU-hours."]}}